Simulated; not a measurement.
{"formula": "PdGa4", "space_group": "P-42_1c", "property": "plasma frequency and Fermi velocity", "method": {"name": "r²SCAN", "program": "The DFT code and BoltzTraP2 26.3.1", "known_error": "In our tests on 28 metals, its plasma frequencies missed the measured ones by 13% in the median and were mostly too high, most of all in the magnets Fe and FeSn, at 1.7 and 2.6 times the measured."}, "notes": ["BoltzTraP2 interpolated the bands from 305 irreducible k-points. The sums over the Fermi surface are at 300 K, without spin–orbit coupling. The plasma frequency is Drude's, unscreened. All electrons are taken to have one mean free path λ, which isn't calculated. Correlations that make electrons heavier are left out."], "structure": {"cell": {"a": 5.086, "c": 6.566}, "sites": [["Pd", "2a", 0, 0, 0], ["Ga", "8e", 0.0969, 0.2575, 0.3436]], "relaxed_in": "r²SCAN", "starting_structure": "a calculated one from the Alexandria database"}, "values": {"plasma_frequency_eV": 6.12, "rms_fermi_velocity_1e5_m_per_s": 8.7, "resistivity_times_mean_free_path_1e-16_ohm_m2": 12.2, "lowest_plasma_frequency_eV": 4.9, "highest_plasma_frequency_eV": 6.64, "resistivity_times_mean_free_path_along_best_axis_1e-16_ohm_m2": 10.4, "resistivity_times_mean_free_path_along_worst_axis_1e-16_ohm_m2": 19.0}, "ground_state": {"method": "r²SCAN", "program": "dft", "energy_above_hull_meV_per_atom": 113, "magnetic_order": "none"}, "notes_on_the_results": {"notes": ["The plasma frequency is 6.64 eV in the ab plane and 4.90 along c, with a root mean square of 6.12. On their own k-mesh, these sums have 0.32 states per eV and atom at the Fermi level.", "The resistivity times λ is 10.4 × 10⁻¹⁶ Ω m² in the ab plane and 19.0 along c, with a harmonic mean of 12.2."]}, "run_times": {"this_property": ["r²SCAN single point with band energies (10 atoms, 256 k-points, bands at 60 k-points): 22 s on 4 vCPUs (AMD EPYC).", "r²SCAN single point with band energies, 4 runs (10 atoms, 256 k-points): from 12 s (bands at 120 k-points) to 25 s (bands at 320 k-points) on 16 vCPUs (AMD EPYC), summing to 78 s.", "BoltzTraP2, band interpolation and Boltzmann transport, 3 runs (10 atoms): from 10 s (5 bands, 60 irreducible k-points) to 17 s (7 bands, 305 irreducible k-points) on 4 vCPUs (AMD EPYC), summing to 40 s.", "Together these used 25 vCPU-minutes."]}}